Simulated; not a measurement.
{"formula": "Sr6Sb3O2", "space_group": "I4/mmm", "property": "Bader charges", "method": {"name": "r²SCAN+rVV10, with Bader's analysis of the density", "program": "our DFT code", "known_error": "In our tests on over 100 crystals, our DFT code's and VASP's mean charges of an element differed by 0.01 e in the median, and by about 0.3 e at most, in perchlorates, where our DFT code's match a calculation with all the electrons."}, "notes": ["A Bader charge is not an oxidation state: in a salt it's usually smaller, and in an alloy it also counts how the atoms share the space.", "Our own script averages the atoms' charges, and gives any maximum of the density on a bond between two like atoms of a non-metal or metalloid to those atoms.", "Electrons between the atoms, as in an electride, count as an atom's unless the density has a maximum there.", "The values leave out spin–orbit coupling."], "values": {"mean_charges_e": {"Sr": 1.43, "Sb": -1.84, "O": -1.53}, "mean_basin_volumes_Å3": {"Sr": 20.1, "Sb": 56.4, "O": 18.7}}, "structure": {"cell": {"a": 4.972, "c": 26.502}, "sites": [["Sr", "4e", 0, 0, 0.3056], ["Sr", "8g", 0, 0.5, 0.0851], ["Sb", "2a", 0, 0, 0], ["Sb", "4e", 0, 0, 0.1768], ["O", "4e", 0, 0, 0.3969]], "relaxed_in": "r²SCAN+rVV10", "starting_structure": "a calculated one from the Alexandria database"}, "ground_state": {"method": "r²SCAN+rVV10", "program": "our DFT code", "energy_above_hull_meV_per_atom": 72, "magnetic_order": "none"}, "run_times": {"this_property": ["Our DFT code, r²SCAN+rVV10 single point with Bader charges (11 atoms, 288 k-points): 17 s on 4 vCPUs (AMD EPYC)."]}}